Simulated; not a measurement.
{"formula": "MgPd2Si", "space_group": "Cmcm", "property": "Bader charges", "method": {"name": "r²SCAN, with Bader's analysis of the density", "program": "our DFT code", "known_error": "In our tests on over 100 crystals, our DFT code's and VASP's mean charges of an element differed by 0.01 e in the median, and by about 0.3 e at most, in perchlorates, where our DFT code's match a calculation with all the electrons."}, "notes": ["A Bader charge is not an oxidation state: in a salt it's usually smaller, and in an alloy it also counts how the atoms share the space.", "Our own script averages the atoms' charges, and gives any maximum of the density on a bond between two like atoms of a non-metal or metalloid to those atoms.", "Electrons between the atoms, as in an electride, count as an atom's unless the density has a maximum there."], "structure": {"cell": {"a": 3.239, "b": 10.568, "c": 7.139}, "sites": [["Mg", "4c", 0, 0.0286, 0.25], ["Pd", "8f", 0, 0.3609, 0.0435], ["Si", "4c", 0, 0.7575, 0.25]], "relaxed_in": "r²SCAN", "starting_structure": "a calculated one from the Open Quantum Materials Database"}, "values": {"mean_charges_e": {"Mg": 1.61, "Pd": -1.04, "Si": 0.46}, "mean_basin_volumes_Å3": {"Mg": 5.7, "Pd": 21.1, "Si": 13.3}}, "ground_state": {"method": "r²SCAN", "program": "our DFT code", "energy_above_hull_meV_per_atom": 0, "magnetic_order": "none"}, "run_times": {"this_property": ["Our DFT code, r²SCAN single point with Bader charges (8 atoms, 750 k-points): 30 s on 4 vCPUs (AMD EPYC)."]}}